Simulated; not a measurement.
{"formula": "VWSb", "space_group": "I4/mmm", "property": "Bader charges", "method": {"name": "r²SCAN+rVV10, with Bader's analysis of the density", "program": "our DFT code", "known_error": "In our tests on over 100 crystals, our DFT code's and VASP's mean charges of an element differed by 0.01 e in the median, and by about 0.3 e at most, in perchlorates, where our DFT code's match a calculation with all the electrons."}, "notes": ["A Bader charge is not an oxidation state: in a salt it's usually smaller, and in an alloy it also counts how the atoms share the space.", "Our own script averages the atoms' charges, and gives any maximum of the density on a bond between two like atoms of a non-metal or metalloid to those atoms.", "Electrons between the atoms, as in an electride, count as an atom's unless the density has a maximum there.", "The values leave out spin–orbit coupling.", "The remaining notes are on the crystal's structure and ground state.", "r²SCAN+rVV10 can give a metal moments that are too large, or that the real one lacks, and can choose the wrong order."], "structure": {"cell": {"a": 3.192, "c": 22.545}, "sites": [["V", "4e", 0, 0, 0.1539], ["W", "4e", 0, 0, 0.2857], ["Sb", "4e", 0, 0, 0.4206]], "relaxed_in": "r²SCAN+rVV10", "starting_structure": "a calculated one from the Alexandria database"}, "values": {"mean_charges_e": {"V": 0.74, "W": -0.33, "Sb": -0.41}, "mean_basin_volumes_Å3": {"V": 10.8, "W": 17.5, "Sb": 29.1}}, "ground_state": {"method": "r²SCAN+rVV10", "program": "our DFT code", "energy_above_hull_meV_per_atom": 147, "magnetic_order": "antiferromagnetic"}, "run_times": {"this_property": ["Our DFT code, r²SCAN+rVV10 single point with Bader charges (12 atoms, 512 k-points, spin-polarised): 57 s on 16 vCPUs (AMD EPYC)."]}}